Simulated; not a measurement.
{"formula": "V2F7", "space_group": "P2_1", "property": "electric field gradients and quadrupole couplings", "method": {"name": "r²SCAN+U (U = 1 eV on V)", "program": "dft", "known_error": "In our tests on 74 crystals, none a known magnet or with a U, 83 quadrupole couplings lay typically 10% from the measured ones, but small ones can be far off, and in four salts with nearly degenerate d orbitals Fe's Mössbauer splittings were mostly 1.6 to 3 times too large."}, "notes": ["The gradients are for atoms at rest. Vzz is the tensor's principal value of largest size. A coupling is the size of eQVzz/h, for the isotope's tabulated quadrupole moment Q (Stone, IAEA, INDC(NDS)-0833, 2021). A site's number counts its element's sites in the structure's order.", "The gradients are those of the magnetic state, whose order, uneven filling of the orbitals or slight distortion can give a site a gradient or an asymmetry that the structure's symmetry forbids. Where it makes a site's atoms differ, the largest is given. An NQR line leaves out the hyperfine field of that order, which would split it.", "The remaining notes are on the crystal's structure and ground state.", "In our tests on five chlorides and bromides, the gap in r²SCAN with a U was up to 1.5 eV too narrow. We have tested no fluoride, whose gap may be several eV too narrow.", "r²SCAN+U can choose the wrong magnetic order, or give one to a crystal that really has none."], "caution": "Some of these results are doubtful; see the notes after them.", "structure": {"cell": {"a": 7.679, "b": 4.674, "c": 14.32, "beta": 97.37}, "sites": [["V", "2a", 0.082, -0.0031, 0.0995], ["V", "2a", 0.1964, 0.4995, 0.2909], ["V", "2a", 0.3154, -0.0061, 0.4828], ["V", "2a", 0.3295, 0.5, 0.9624], ["F", "2a", -0.0102, 0.1926, 0.694], ["F", "2a", 0.0603, 0.2343, 0.2113], ["F", "2a", 0.1006, 0.7356, 0.9847], ["F", "2a", 0.1318, 0.2986, 0.8883], ["F", "2a", 0.1795, 0.2641, 0.3997], ["F", "2a", 0.2155, 0.7322, 0.1777], ["F", "2a", 0.135, 0.7821, 0.4932], ["F", "2a", 0.2556, 0.2435, 0.0642], ["F", "2a", 0.3364, 0.7829, 0.3671], ["F", "2a", 0.3879, 0.3333, 0.2693], ["F", "2a", 0.3168, 0.2109, 0.5786], ["F", "2a", 0.3632, 0.712, 0.8649], ["F", "2a", 0.5264, 0.2186, 0.455], ["F", "2a", 0.4774, 0.7265, 0.051]], "relaxed_in": "r²SCAN+U (U = 1 eV on V)", "starting_structure": "a calculated one from the Materials Project"}, "values": {"sites": {"V1": {"Vzz_1e21_V_per_m2": -8.06, "asymmetry": 0.77, "Vzz_axis": "towards a neighbouring F", "isotope": "51V", "quadrupole_coupling_size_MHz": 10.1, "highest_NQR_line_MHz": 2.04}, "V2": {"Vzz_1e21_V_per_m2": -4.43, "asymmetry": 0.49, "Vzz_axis": "towards a neighbouring F", "isotope": "51V", "quadrupole_coupling_size_MHz": 5.57, "highest_NQR_line_MHz": 1.16}, "V3": {"Vzz_1e21_V_per_m2": 6.02, "asymmetry": 0.93, "Vzz_axis": "at 32° to its shortest bond (to F)", "isotope": "51V", "quadrupole_coupling_size_MHz": 7.57, "highest_NQR_line_MHz": 1.47}, "V4": {"Vzz_1e21_V_per_m2": 5.58, "asymmetry": 0.99, "isotope": "51V", "quadrupole_coupling_size_MHz": 7.02, "highest_NQR_line_MHz": 1.35}, "F1": {"Vzz_1e21_V_per_m2": 2.81, "asymmetry": 0.19}, "F2": {"Vzz_1e21_V_per_m2": 11.6, "asymmetry": 0.26}, "F3": {"Vzz_1e21_V_per_m2": -8.64, "asymmetry": 0.55}, "F4": {"Vzz_1e21_V_per_m2": -7.61, "asymmetry": 0.83}, "F5": {"Vzz_1e21_V_per_m2": 12.2, "asymmetry": 0.15}, "F6": {"Vzz_1e21_V_per_m2": 10.9, "asymmetry": 0.41}, "F7": {"Vzz_1e21_V_per_m2": 7.84, "asymmetry": 0.48}, "F8": {"Vzz_1e21_V_per_m2": 8.75, "asymmetry": 0.55}, "F9": {"Vzz_1e21_V_per_m2": 11.0, "asymmetry": 0.19}, "F10": {"Vzz_1e21_V_per_m2": 2.56, "asymmetry": 0.06}, "F11": {"Vzz_1e21_V_per_m2": 5.94, "asymmetry": 0.04}, "F12": {"Vzz_1e21_V_per_m2": -7.14, "asymmetry": 0.77}, "F13": {"Vzz_1e21_V_per_m2": 11.4, "asymmetry": 0.15}, "F14": {"Vzz_1e21_V_per_m2": 9.72, "asymmetry": 0.45}}}, "ground_state": {"method": "r²SCAN+U", "program": "dft", "energy_above_hull_meV_per_atom": 66, "magnetic_order": "antiferromagnetic"}, "notes_on_the_results": {"notes": ["By Löwdin's projections, V1's d orbitals hold 3.07 electrons, and dxy + dx²−y² − (dxz + dyz)/2 − dz² is −0.70, with z along the axis of Vzz; V3's d orbitals hold 2.93 electrons, and dxy + dx²−y² − (dxz + dyz)/2 − dz² is +0.54, with z along the axis of Vzz; V4's d orbitals hold 3.10 electrons, and dxy + dx²−y² − (dxz + dyz)/2 − dz² is +0.35, with z along the axis of Vzz. These counts move charge from anions to cations, so they compare only between sites with like neighbours, and to about 0.03 electron. A positive imbalance makes Vzz more positive, but uneven p orbitals, which aren't counted, often outweigh it.", "Where the asymmetry is near 1, Vzz's sign and axis say little.", "The remaining notes are on the crystal's structure and ground state.", "The crystal's relaxation moved far from the starting structure.", "Another structure of this formula, one from the Materials Project in space group Imma, lies 60 meV per atom below the crystal.", "The electrons with a U may settle in several states, and this is the lowest that a search found in this cell."]}, "run_times": {"this_property": ["r²SCAN+U single point with electric field gradients (72 atoms, 40 k-points, spin-polarised): 19 min on 16 vCPUs (Intel Xeon).", "r²SCAN+U single point (72 atoms, 40 k-points, spin-polarised): 20 min on 16 vCPUs (Intel Xeon).", "Together these used 10 vCPU-hours."]}}